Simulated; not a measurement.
{"formula": "CuV2S4", "space_group": "Fd-3m", "property": "relaxed structure and ground state", "method": {"name": "PBEsol", "program": "dft", "in_general": "The crystal is relaxed with density functional theory in a plane-wave PAW code, using PBEsol, a GGA functional, with spin. DFT starts from a learned potential's guess (PET-MAD or PET-OMat) where that lies near the starting structure, and from the starting structure too where the guess goes far. A few collinear magnetic orders are tried wherever a moment survives, and the relaxation keeps the starting symmetry unless such an order lowers it. All this is at 0 K, for perfectly ordered crystals, without zero-point energy, spin–orbit coupling, a Hubbard U or long-range dispersion forces.", "caveats": ["The ground state's runs didn't search the filling of the open d or f shell, so a state of lower energy, perhaps with a gap, may have been missed."]}, "caution": "Some of these results are doubtful; see the notes after them.", "structure": {"origin_choice": 2, "cell": {"a": 9.657}, "sites": [["Cu", "8a", 0.125, 0.125, 0.125], ["V", "16d", 0.5, 0.5, 0.5], ["S", "32e", 0.2552, 0.2552, 0.2552]], "relaxed_in": "PBEsol", "starting_structure": "a calculated one from the Materials Project", "before_relaxation": {"space_group": "Fd-3m", "origin_choice": 2, "cell": {"a": 9.872}, "sites": [["Cu", "8a", 0.125, 0.125, 0.125], ["V", "16d", 0.5, 0.5, 0.5], ["S", "32e", 0.2561, 0.2561, 0.2561]]}}, "values": {"volume_Å3_per_atom": 16.08, "density_g_per_cm3": 4.33, "formation_energy_eV_per_atom": -0.83, "band_gap_eV": 0.0, "magnetic_order": "antiferromagnetic", "net_spin_moment_μB_per_formula_unit": 0.0, "largest_atomic_spin_moment_μB": 0.9}, "notes_on_the_results": {"notes": ["Relaxed CuV₂S₄: space group Fd-3m, 14 atoms in the primitive cell, 16.08 Å³ per atom, 4.33 g/cm³", "Neighbours: Cu has 4 S at 2.18 Å [CuS₄ tetrahedron]. V has 6 S at 2.37 Å [VS₆ octahedron]. S has 1 Cu at 2.18 Å and 3 V at 2.37 Å. The shortest V–V distance is 3.41 Å.", "Formation energy: −0.830 eV per atom, from fcc Cu (space group Fm-3m), bcc V (space group Im-3m) and orthorhombic S₈ (space group Fddd).", "Magnetism: antiferromagnetic, with no net moment. Spins are opposed in 2/3 of the V–V pairs at 3.41 Å. The spins form alternating (100) layers, 2.4 Å apart. The moments within atomic spheres, whose radii are about 0.4 of each atom's shortest bond and so grow with it, are V ±0.90 μB.", "This is the lowest state found from 14 collinear starts. On the structure relaxed from parallel spins, rougher runs with fewer k-points give the states these energies in meV per V, by the share of V–V pairs that are opposed: 2/3 at 3.43 Å and 1/3 at 5.94 Å, −44; this order (2/3 at 3.43 Å and 2/3 at 5.94 Å), −44; half at 3.43 Å and half at 5.94 Å, −28; 1/3 at 3.43 Å and 2/3 at 5.94 Å, −23; parallel (1.1 μB on V), 0. With each relaxed and with the full k-points, this state lies 47 meV per V below parallel spins. The order that is lowest in the list has no final run to set against this one, so the pattern of the opposed spins is in doubt. The list leaves out the state without moments, which lies at +2.8.", "This order strains the crystal by up to 0.4%, which is averaged out in the structure above.", "Band gap (PBEsol): none, so it is a metal. The density of states at the Fermi level, averaged over about 0.1 eV, is 0.63 per eV per atom."], "on_the_method": {"caveats": ["The order that is lowest in the list has no final run to set against this one, so the pattern of the opposed spins is in doubt."]}}, "run_times": {"this_calculation": ["PBEsol single point, 16 runs (14 atoms): from 9 s (5×5×5 k-mesh, light settings) to 24 s (5×5×5 k-mesh, spin-polarised, light settings) on 4 vCPUs (Intel Xeon), summing to 4.0 min.", "PBEsol single point, 3 runs (spin-polarised): from 16 s (28 atoms, 108 k-points, light settings) to 22 s (14 atoms, 400 k-points) on 16 vCPUs, summing to 59 s.", "PBEsol relaxation, 2 runs (14 atoms, 6×6×6 k-mesh, spin-polarised): 11 s (6 steps) and 14 s (5 steps) on 16 vCPUs (AMD EPYC).", "PBEsol single point (14 atoms, 4×4×4 k-mesh, spin-polarised, light settings): 75 s on 4 vCPUs (Intel Xeon).", "PBEsol single point with band energies (14 atoms, 400 k-points, bands at 176 k-points, spin-polarised): 15 s on 16 vCPUs (AMD EPYC).", "Together these used 48 vCPU-minutes."]}}